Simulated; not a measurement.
{"formula": "Ag2Ga2Te3S", "space_group": "C2", "property": "Pockels effect", "method": {"name": "r²SCAN perturbation theory for χ⁽²⁾, the Raman tensors and the Born charges, and r²SCAN+rVV10 finite displacements for the vibrations at Γ, in a clamped cell at 0 K and at low optical frequency", "program": "The DFT code, with our own scripts for combining those by Veithen, Gonze and Ghosez's formula", "known_error": "In our tests on three crystals whose gaps in r²SCAN are under 1.5 eV, CdSe's r was 0.9 times the measured one, GaAs's 1.4 times, and CuCl's had the wrong sign."}, "notes": ["r is in Voigt's notation, with x along a, y along b and z normal to both. Symmetry gives the entries that aren't listed, and all change sign in the inverted crystal.", "Each largest value is over all polarisations of the light and directions of the field. The field's sense, which isn't given, is the one that makes r positive, and its parts' signs follow that.", "A field E changes the refractive index n by −n³rE/2.", "The electrons' and the ions' parts are given for the six largest entries only.", "The values leave out spin–orbit coupling.", "The remaining notes are on the crystal's structure and ground state.", "r²SCAN+rVV10 puts Cu's and Ag's filled d levels too high, so such a compound's gap is typically 0.6 to 1.1 eV too narrow, and can close.", "With spin–orbit coupling a gap in r²SCAN+rVV10 is usually too narrow, so it needn't be nearer the real one than the gap without."], "values": {"largest_r_pm_per_V": 6.63, "largest_n3r_pm_per_V": 181, "largest_n3r_over_the_permittivity_along_the_field_pm_per_V": 15.3, "of_the_largest_r": {"light_polarised": "at θ = 44° from z and φ = 61° from x", "field": "at θ = 38° from z and φ = 60° from x", "electrons_part_pm_per_V": 5.64, "ions_part_pm_per_V": 0.99, "clamped_permittivity_along_the_field": 11.8, "vibrations_that_give_most": [{"frequency_cm-1": 225, "part_pm_per_V": 0.36, "kinetic_energy": "87% on S"}, {"frequency_cm-1": 109, "part_pm_per_V": 0.3, "kinetic_energy": "49% on Ag, 35% on Te and 15% on Ga"}, {"frequency_cm-1": 298, "part_pm_per_V": 0.28, "kinetic_energy": "76% on S and 22% on Ga"}]}, "r_pm_per_V": {"r63": -4.41, "r12": 4.29, "r52": -4.0, "r41": -3.95, "r43": -3.94, "r32": -3.72, "r61": 3.46, "r22": -0.35}, "electrons_parts_pm_per_V": {"r63": -3.61, "r12": 3.4, "r52": -3.62, "r41": -3.61, "r43": -3.22, "r32": -3.19}, "ions_parts_pm_per_V": {"r63": -0.8, "r12": 0.89, "r52": -0.37, "r41": -0.34, "r43": -0.72, "r32": -0.53}, "refractive_indices_for_light_polarised": {"at θ = 67° from z and φ = 180° from x": 2.981, "along b": 3.003, "at θ = 23° from z and φ = 0° from x": 3.012}}, "structure": {"cell": {"a": 12.958, "b": 6.262, "c": 6.096, "beta": 116.7}, "sites": [["Ag", "4c", 0.1103, 0, 0.8224], ["Ga", "4c", 0.1204, 0.469, 0.3841], ["Te", "2a", 0, 0.7094, 0], ["Te", "4c", 0.2462, 0.2209, 0.2574], ["S", "2b", 0, 0.276, 0.5]], "relaxed_in": "r²SCAN+rVV10", "starting_structure": "a calculated one, made by putting other elements into a structure from the Materials Project or the Crystallography Open Database and relaxing it with the learned potential PET-OMat"}, "ground_state": {"method": "r²SCAN+rVV10", "program": "dft", "energy_above_hull_meV_per_atom": 20, "magnetic_order": "none"}, "notes_on_the_results": {"notes": ["The electrons' response keeps r²SCAN's own gap, which is about 1.0 eV on its k-mesh, though a mesh can miss the band edges. The cell is clamped, as above its acoustic resonances, so the part that a piezoelectric strain adds is left out.", "The product n³r is largest for about the same light and field as r.", "The ratio of n³r to the clamped permittivity along the field is largest for about the same light and field as r."]}, "run_times": {"this_property": ["r²SCAN DFPT Raman tensors and χ⁽²⁾ with their ground state (8 atoms, 4×4×4 k-mesh, 7×7×7 k-mesh for the density and further k-points of its own for the field's response): 21 min on 16 vCPUs (AMD EPYC).", "r²SCAN+rVV10 finite-difference Γ-point phonons with their ground state (8 atoms, 120 k-points): 89 s on 16 vCPUs (AMD EPYC).", "r²SCAN DFPT permittivity and Born charges with their ground state (8 atoms, 120 k-points, 7×7×7 k-mesh for the density and further k-points of its own for the field's response): 2.2 min on 16 vCPUs (AMD EPYC).", "Together these used 6.6 vCPU-hours."]}}